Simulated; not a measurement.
{"formula": "BaAgScSe3", "space_group": "P2_1/m", "property": "point defect", "of": {"defect": "Sc on Ba's site"}, "method": {"name": "r²SCAN+rVV10 supercell at one k-point, searched from several starting structures in PBEsol, corrected for its size, and set against HSE06's band edges", "program": "VASP 6.6.1, with our DFT code for the band edges and the permittivity, and pydefect 0.10.1 for the correction"}, "notes": ["Charges from +1 to −1 were calculated, in a supercell of 48 atoms whose images lie 10.5 Å apart. There, at one mean-value k-point, away from Γ, VASP relaxed 13 defect structures with PBEsol, and then, with r²SCAN+rVV10, the best at each charge that the defect held. A relaxation stops, often at its first step in the second functional, once it is predicted to gain under 4 meV more in the first or 8 meV in the second, and that gain is counted. One that runs out of steps may have up to 50 meV left. The size correction (after Kumagai and Oba) uses a static permittivity of 13.0 to 18.9 by axis.", "Where Sc has a partly filled d or f shell, its levels are less sure, since r²SCAN misplaces such a shell.", "Only the nearest neighbours are listed, so longer bonds may be left out.", "The remaining notes are on the crystal's structure and ground state.", "r²SCAN+rVV10 puts Cu's and Ag's filled d levels too high, so such a compound's gap is typically 0.6 to 1.1 eV too narrow, and can close."], "caution": "Some of these results are doubtful; see the notes after them.", "values": {"host_band_gap_eV": 1.41, "stable_charges": [1, 0], "transition_levels": [{"charges": "+1/0", "above_valence_band_eV": 1.39, "below_conduction_band_eV": 0.03, "kind": "shallow donor"}], "formation_energy_with_fermi_level_at_valence_band_top_eV": {"+1": 1.12, "0": 2.51, "-1": 4.24}, "formation_energy_with_fermi_level_in_mid_gap_eV": 1.83, "growth_for_these_energies": {"favours_the_defect": "most", "chemical_potentials_from_elements_at_0_K_eV": {"Sc": -4.49, "Ba": -4.52}, "in_equilibrium_with": ["elemental Ag", "solid BaSc₂Se₄ (structure by analogy)", "solid Ag₂Se from the Materials Project"]}, "opposite_growth": {"chemical_potentials_from_elements_at_0_K_eV": {"Sc": -4.92, "Ba": -4.65}, "in_equilibrium_with": ["solid BaAg₂Se₂ (structure by analogy)", "solid BaSe from the Materials Project", "solid BaSe₃ from the Materials Project"], "adds_to_formation_energy_eV": 0.3}}, "structure": {"cell": {"a": 8.223, "b": 4.133, "c": 9.457, "beta": 107.6}, "sites": [["Ag", "2e", 0.0871, 0.25, 0.0933], ["Ba", "2e", 0.2249, 0.25, 0.7607], ["Sc", "2e", 0.6813, 0.25, 0.6533], ["Se", "2e", 0.1038, 0.25, 0.3732], ["Se", "2e", 0.544, 0.25, 0.3568], ["Se", "2e", 0.7278, 0.25, 0.9533]], "relaxed_in": "r²SCAN+rVV10", "starting_structure": "a calculated one from the Alexandria database"}, "ground_state": {"method": "r²SCAN+rVV10", "program": "our DFT code", "energy_above_hull_meV_per_atom": 0, "magnetic_order": "none"}, "notes_on_the_results": {"notes": ["Aligned by the mean electrostatic potential, HSE06's valence-band top lies 0.29 eV below r²SCAN+rVV10's, and its conduction-band bottom 0.25 eV above r²SCAN+rVV10's, whose gap is 0.87 eV with the supercell's settings. Unless it is said below, a deep level stays put while those edges move, so its depth changes by that edge's shift.", "The level (+1/0) is shallow: no deeper state of its electron was found by a search that began in PBEsol, and a hydrogen-like model with a calculated band mass of 0.52 free-electron masses binds it by roughly 0.026 eV. No negative state was found to be stable in the gap (though the crossing (+1/−1) lies only 0.15 eV inside the conduction band).", "At a charge of +1, it has 5 Se at 2.62 to 2.85 Å and 1 Ag at 3.61 Å, where Ba had 7 Se at 3.22 to 3.49 Å and 3 Ag at 3.65 to 3.86 Å (of which 2 Ag are now 4.47 Å away and 3 Se are now 4.53 to 4.56 Å away), and lies 1.4 Å off the site.", "At a charge of −1 it or the atoms near it can rearrange, but the best such structure that was found misses being stable by 0.32 eV where it comes nearest: it has 3 Ag at 2.77 to 3.20 Å and 4 Se at 2.80 to 2.83 Å, where Ba had 7 Se at 3.22 to 3.49 Å and 3 Ag at 3.65 to 3.86 Å (of which 3 Se are now 3.97 to 4.14 Å away), and lies 1.0 Å off the site.", "Another form of this crystal is 4 meV per atom lower, so this one may be unstable to a distortion that this supercell can't hold."], "on_the_method": {"known_error": "This sort of defect wasn't checked systematically, but donors' levels deeper than 0.1 eV were 0.4 eV from measured ones on average, and anion vacancies' 0.6 eV; formation energies were 0.5 eV off for Schottky and Frenkel pairs, nearly all in halides, and a like calculation of neutral oxygen vacancies was 0.8 eV off."}}, "run_times": {"this_property": ["Our DFT code, r²SCAN single point, 2 runs (12 atoms): 12 s (36 k-points) and 22 s (120 k-points) on 4 vCPUs (AMD EPYC).", "Our DFT code, r²SCAN single point with band energies (12 atoms, 80 k-points, bands at 141 k-points): 20 s on 16 vCPUs (AMD EPYC).", "Our DFT code, r²SCAN single point with band energies (12 atoms, 80 k-points, bands at 21 k-points): 25 s on 4 vCPUs (AMD EPYC).", "Our DFT code, HSE06 single point with band energies (12 atoms, 48 k-points, bands at 1 k-point): 3.1 min on 16 vCPUs (AMD EPYC).", "Our DFT code, r²SCAN single point with band energies (12 atoms, 70 k-points, bands at 4 k-points): 17 s on 4 vCPUs (AMD EPYC).", "Our DFT code, r²SCAN DFPT Γ-point phonons, permittivity and Born charges with their ground state (12 atoms, 80 k-points, further k-points of its own for the field's response): 2.4 min on 16 vCPUs (AMD EPYC).", "pydefect, finite-size charge corrections, 18 runs: 2 to 4 s each on 4 vCPUs (AMD EPYC), summing to 43 s.", "Its runs, timed or not, include those on the perfect crystal, and any on an element, but not those behind its hull of competing phases."]}}